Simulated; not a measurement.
{"formula": "WCrRh6", "space_group": "P-6m2", "property": "Bader charges", "method": {"name": "r²SCAN, with Bader's analysis of the density", "program": "our DFT code", "known_error": "In our tests on over 100 crystals, our DFT code's and VASP's mean charges of an element differed by 0.01 e in the median, and by about 0.3 e at most, in perchlorates, where our DFT code's match a calculation with all the electrons."}, "notes": ["A Bader charge is not an oxidation state: in a salt it's usually smaller, and in an alloy it also counts how the atoms share the space.", "Our own script averages the atoms' charges, and gives any maximum of the density on a bond between two like atoms of a non-metal or metalloid to those atoms.", "Electrons between the atoms, as in an electride, count as an atom's unless the density has a maximum there.", "The values leave out spin–orbit coupling.", "The remaining notes are on the crystal's structure and ground state.", "r²SCAN puts the magnetic metals Cr, Fe and Co too low in energy beside many of their compounds, so one that has been made can seem unstable, most of all where that element is among its competing phases.", "r²SCAN can give a metal moments that are too large, or that the real one lacks, and can choose the wrong order."], "values": {"mean_charges_e": {"W": 1.1, "Cr": 1.03, "Rh": -0.36}, "mean_basin_volumes_Å3": {"W": 13.0, "Cr": 9.7, "Rh": 14.6}}, "structure": {"cell": {"a": 5.438, "c": 4.315}, "sites": [["W", "1a", 0, 0, 0], ["Cr", "1d", "1/3", "2/3", 0.5], ["Rh", "3j", 0.4982, 0.5018, 0], ["Rh", "3k", 0.8327, 0.1673, 0.5]], "relaxed_in": "r²SCAN", "starting_structure": "a calculated one from the Open Quantum Materials Database"}, "ground_state": {"method": "r²SCAN", "program": "our DFT code", "energy_above_hull_meV_per_atom": 9, "magnetic_order": "antiferromagnetic"}, "run_times": {"this_property": ["Our DFT code, r²SCAN single point with Bader charges (16 atoms, 486 k-points, spin-polarised): 39 s on 16 vCPUs (AMD EPYC)."]}}